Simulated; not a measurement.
{"formula": "Zr5TiZn4", "space_group": "P4/mmm", "property": "magnetic moments under pressure", "method": {"name": "r²SCAN, from cells of slightly less and more volume with the shape and atoms relaxed, at 0 K", "program": "dft", "known_error": "In our tests of r²SCAN on three strongly magnetic metals, the net moment's fall with pressure was within 12% of the measured one in two of them, but three times too small in YFe₂, and in 29 crystals whose d ln m/d ln V was 1 or more, another meta-GGA found no magnetic order in half, and typically differed by a factor of two in the rest."}, "caution": "The crystal's structure or ground state is in some doubt; see the notes after the results.", "structure": {"cell": {"a": 3.341, "c": 16.922}, "sites": [["Zr", "1a", 0, 0, 0], ["Zr", "2g", 0, 0, 0.1957], ["Zr", "2g", 0, 0, 0.3936], ["Ti", "1d", 0.5, 0.5, 0.5], ["Zn", "2h", 0.5, 0.5, 0.0976], ["Zn", "2h", 0.5, 0.5, 0.2948]], "relaxed_in": "r²SCAN", "starting_structure": "a calculated one from the Alexandria database"}, "values": {"log_moment_slope_with_log_volume": 0.81, "hydrostatic_bulk_modulus_GPa": 108}, "ground_state": {"method": "r²SCAN", "program": "dft", "energy_above_hull_meV_per_atom": 12, "magnetic_order": "antiferromagnetic"}, "notes_on_the_results": {"notes": ["With 2% less and more volume (steps of 0.02 in ln V), and the shape and atoms relaxed, in the same magnetic order, the pressure changes by +2.25 and −2.08 GPa, which is a bulk modulus of 108 GPa. Each 1% of volume changes a by 0.32% and c by 0.35%.", "The integral of the spin density's size, which is 0.24 μB per atom, changes by −1.60% when squeezed and by +1.64% when stretched, so d ln m/d ln V is 0.81.", "The remaining notes are on the crystal's structure and ground state.", "Only some starts reach its moments, and DFT often gives such a metal moments that the real one lacks, so this one's may not be real."]}, "run_times": {"this_property": ["r²SCAN relaxation in a fixed cell, 5 runs (20 atoms, 256 k-points, spin-polarised): from 25 s (1 step) to 94 s (3 steps) on 16 vCPUs, summing to 4.1 min."]}}